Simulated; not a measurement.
{"formula": "Bi6Ti3TeO18", "space_group": "P1", "property": "point defect", "of": {"defect": "Nb on Ti's site", "site": ["Ti", "1a", 0.3586, 0.0377, 0.7761]}, "method": {"name": "r²SCAN supercell at one k-point, searched from several starting structures in PBEsol, relaxed in VASP, given its energies by single points in our DFT code, corrected for its size, and set against HSE06's band edges", "program": "VASP 6.6.1 for the supercells' structures, with our DFT code for their energies, our DFT code for the band edges and the permittivity, and pydefect 0.10.1 for the correction", "known_error": "Twenty donors' levels were 0.15 eV from measured ones on average, but the seven deeper than 0.1 eV were 0.4 off and the worst 1.4; formation energies were 0.5 eV off for Schottky and Frenkel pairs, nearly all in halides, and a like calculation of neutral oxygen vacancies was 0.8 eV off. All those tests but the oxygen vacancies' had VASP's energies for the supercells, and not our DFT code's. The cells weren't relaxed again in our DFT code, which would usually change the energies only slightly."}, "notes": ["Where Nb has a partly filled d or f shell, its levels are less sure, since r²SCAN misplaces such a shell.", "Each charge's spin was chosen at a k-point that splits degenerate levels, and in PBEsol unless another came close there, so a higher one may be the true one. Only the nearest neighbours are listed, so longer bonds may be left out. In such a compound of Bi and Ti, HSE06's gap may be too wide as well as too narrow, and the levels' depths err with it. The edges' error also passes into the formation energies of charged states, and of those with a shallow or localised carrier."], "caution": "Some of these results are doubtful; see the notes after them.", "structure": {"cell": {"a": 5.355, "b": 5.39, "c": 13.001, "alpha": 90.06, "beta": 101.88, "gamma": 90.17}, "sites": [["Bi", "1a", 0, 0, 0], ["Bi", "1a", 0.069, 0.4882, 0.2043], ["Bi", "1a", 0.2771, 0.4822, 0.6084], ["Bi", "1a", 0.4698, 0.5054, 0.0008], ["Bi", "1a", 0.6044, -0.0001, 0.2019], ["Bi", "1a", 0.7654, 0.0079, 0.6141], ["Ti", "1a", 0.1909, 0.0474, 0.4177], ["Ti", "1a", 0.3586, 0.0377, 0.7761], ["Ti", "1a", 0.8703, 0.5439, 0.7802], ["Te", "1a", 0.6909, 0.5577, 0.4242], ["O", "1a", 0.0495, 0.0741, 0.2794], ["O", "1a", 0.0679, 0.281, 0.7287], ["O", "1a", 0.1135, 0.7778, 0.7322], ["O", "1a", 0.2752, 0.2644, 0.098], ["O", "1a", 0.287, 0.7645, 0.0971], ["O", "1a", 0.3372, 0.0809, 0.5824], ["O", "1a", 0.3895, 0.3635, 0.4119], ["O", "1a", 0.3886, 0.0427, 0.9122], ["O", "1a", 0.4837, 0.8557, 0.4077], ["O", "1a", 0.5686, 0.3401, 0.7514], ["O", "1a", 0.6441, 0.84, 0.7543], ["O", "1a", 0.6802, 0.5479, 0.2782], ["O", "1a", 0.6973, 0.5858, 0.5755], ["O", "1a", 0.7744, 0.2676, 0.0978], ["O", "1a", 0.7858, 0.7655, 0.0991], ["O", "1a", 0.9228, 0.287, 0.4628], ["O", "1a", 0.9734, 0.5407, 0.9157], ["O", "1a", 0.9861, 0.7785, 0.452]], "relaxed_in": "r²SCAN", "starting_structure": "a guess, made by putting other elements into another crystal's structure, and relaxing or resizing it with learned potentials"}, "values": {"host_band_gap_eV": 3.75, "stable_charges": [1], "further_charges_may_be_stable": true, "transition_levels": [], "formation_energy_with_fermi_level_at_valence_band_top_eV": {"+1": -1.95}, "formation_energy_with_fermi_level_in_mid_gap_eV": -0.07, "growth_for_these_energies": {"favours_the_defect": "most", "chemical_potentials_from_elements_at_0_K_eV": {"Nb": -7.1, "Ti": -7.34}, "in_equilibrium_with": ["solid Bi₂O₂(TeO₃) from the Materials Project", "solid Bi₃TiNbO₉ from the Materials Project", "solid BiNbO₄ from the Materials Project"]}}, "ground_state": {"method": "r²SCAN", "program": "our DFT code", "energy_above_hull_meV_per_atom": 0, "magnetic_order": "none"}, "notes_on_the_results": {"notes": ["Charges from +1 to −1 were calculated, in a supercell of 112 atoms whose images lie 10.8 Å apart. There, at one mean-value k-point, away from Γ, VASP relaxed 13 defect structures with PBEsol, and then, with r²SCAN, the best at each charge that the defect held. A relaxation stops, often at its first step in the second functional, once it is predicted to gain under 4 meV more in the first or 8 meV in the second, and that gain is counted. One that runs out of steps may have up to 50 meV left. The size correction (after Kumagai and Oba) uses a static permittivity of 50 to 73 by axis. Of three sites it is on the one that is lowest at a charge of +1, by 0.05 and 0.11 eV in PBEsol. Its other charges were started only there, and on another site its levels may differ.", "Aligned by the mean electrostatic potential, HSE06's valence-band top lies 0.53 eV below r²SCAN's, and its conduction-band bottom 0.39 eV above r²SCAN's, whose gap is 2.83 eV with the supercell's settings. These values leave out spin–orbit coupling, which narrows the ground state's gap by 0.03 eV. Unless it is said below, a deep level stays put while those edges move, so its depth changes by that edge's shift.", "The formation energies and levels are from single points in our DFT code with r²SCAN, at the same k-point, on the structures that VASP relaxed: the perfect cell's and the defect's at charges of +1, 0 and −1, and also as the trapped electron distorts it. The elements' energies are our DFT code's too, as the chemical potentials are. The structures, the spins and the orbitals that decide which states count are VASP's. So are r²SCAN's own gap and band edges above.", "At a charge of +1, it has 5 O at 1.83 to 2.06 Å, where Ti had 5 O at 1.74 to 2.04 Å. At a charge of −1, it has 5 O at 1.85 to 2.08 Å, where Ti had 5 O at 1.74 to 2.04 Å.", "At a charge of −1, but for the move of the conduction-band bottom to HSE06's, electrons are bound hardly more deeply than in the perfect crystal, if at all, and may lie on the host. So that charge isn't counted. Whether a charge more negative than +1 is stable isn't known, since that turns on an energy that this method can't give.", "These numbers aren't settled, and are only for information. With the Fermi level at the valence-band top, the formation energy came out at 1.41 eV at a charge of 0 and 3.75 eV at −1. Counted from the valence-band top, the runs put the level (+1/−1) at 2.85 eV.", "O₂ is taken as no richer than at 1000 K and 1 bar, and all else is at 0 K. With the Fermi level less than 1.95 eV above the valence-band top its energy is below zero, so it would form until it had pushed the Fermi level back.", "The remaining notes are on the crystal's structure and ground state.", "Without spin–orbit coupling, a wide gap in r²SCAN of an oxide of Bi is typically within about 10% of the measured edge of absorption."]}, "run_times": {"this_property": ["Our DFT code, r²SCAN single point (28 atoms, 30 k-points): 14 s on 16 vCPUs (AMD EPYC).", "Our DFT code, HSE06 single point with band energies (28 atoms, 30 k-points, bands at 5 k-points): 8.2 min on 16 vCPUs (AMD EPYC).", "Our DFT code, r²SCAN single point with band energies (28 atoms, 60 k-points, bands at 4 k-points): 24 s on 16 vCPUs (AMD EPYC).", "Our DFT code, r²SCAN DFPT Γ-point phonons, permittivity and Born charges with their ground state (28 atoms, 40 k-points, further k-points of its own for the field's response): 3.9 min on 16 vCPUs (AMD EPYC).", "Our DFT code, r²SCAN DFPT Γ-point phonons with their ground state (28 atoms, 168 k-points): 23 min on 16 vCPUs (AMD EPYC).", "pydefect, finite-size charge corrections, 22 runs: 2 to 7 s each on 4 vCPUs, summing to 71 s.", "Our DFT code, r²SCAN single point, 5 runs (112 atoms, 1 k-point): from 44 s to 3.5 min (charged cell) on 4 vCPUs (Intel Xeon), summing to 8.3 min.", "Our DFT code, r²SCAN single point with band energies (28 atoms, 60 k-points, bands at 14 k-points): 2.7 min on 4 vCPUs (Intel Xeon).", "Its runs, timed or not, include those on the perfect crystal, and any on an element, but not those behind its hull of competing phases."]}}